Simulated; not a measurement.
{"property": "capture of carriers at a defect's level", "host": "silicon", "formula": "Si", "space_group": "Fd-3m", "defect": "Ga on a site of Si next to Se on a site of Si", "symbol": "Ga_Si–Se_Si", "level": "(+1/0)", "series": ["Capture at the levels of Ga_Si–Se_Si in silicon", "Capture at the (+1/0) level of Ga_Si in silicon, alone and with a neighbouring defect", "Capture at the (+1/0) level of Se_Si in silicon, alone and with a neighbouring defect"], "method": "Every value is calculated by DFT, and not measured, in our plane-wave PAW DFT code. Each is under its method's name: the screened hybrid HSE06; DD-r²SCAN, which is r²SCAN with a share of 1/ε∞ = 0.089 of unscreened exact exchange; the middle-range hybrid HISS; or plain r²SCAN, whose gap is too narrow. The cell has 216 sites, on r²SCAN's lattice, with a shifted 2×2×2 k-mesh and smooth cutoffs centred on 300 eV (HSE06 and HISS) and 450 eV (DD-r²SCAN and r²SCAN). Each charge's start came from a search of many sites, shapes and spins in r²SCAN and HSE06, on an earlier build. HSE06 relaxed those starts. To find two states that a downhill path joins, one charge's structure is then given the other charge and relaxed. Each method relaxed both states at those spins, and followed each along the line through the minima, with closed shells kept unpolarised. Lower electronic states were searched for at both minima's structures, and not at the other points. The points take a looser SCF tolerance than the default, which moved a test's energy by under 0.2 meV. Where the carrier leaves its orbital on the defect, the difference of the two curves is extended as a straight line. Levels have Kumagai and Oba's correction (Phys. Rev. B 89, 195205), and count from that method's own band edges. Cross-sections follow Alkauskas, Yan and Van de Walle (Phys. Rev. B 90, 075202), on each method's anharmonic curves. All take HSE06's electron–phonon coupling with the bands within 26 meV of the edge, uncorrected for the cell's charge, and a point charge's Sommerfeld factor at HSE06's harmonic mean mass. That analysis is by our own code. There is no spin–orbit coupling, dispersion term, vibrational entropy or narrowing of the gap by vibrations.", "lab_check": {"result": "This kind missed most of the marks that were set before it was compared with measurements. Only its levels passed. The figures are HSE06's, mostly for Si, Ge and GaN, and no gate oxide or silicon nitride was checked.", "levels": "Passed in HSE06 and DD-r²SCAN, and missed in the other two. 55 of 57 were found, and missed by 0.13 eV on average (10% of the gap), and by up to 0.67. DD-r²SCAN's missed by 0.13, HISS's by 0.18 and r²SCAN's by 0.28. Differences within a host missed by 0.14 eV, which is 90% of their mean size, though those over 0.2 eV had the right sign in 93% of pairs. The only three in oxides (Ga₂O₃ and ZnO) were all about 0.4 eV too shallow (34 to 71% of their depth). HSE06's gaps of GaN and AlN are 8% too narrow, and the other hybrids' 5 to 16% too wide. Oxides' gaps may be further off.", "relaxation_energies": "Missed. 20 were too large by 0.17 eV on average (53% of the measured mean), as an offset and not a factor, and the other hybrids' were larger still. In GaN about 0.07 eV of that comes from how the measured ones are defined. Changes within a host were good to 28%, and those over 0.1 eV had the right sign in 96% of pairs. Ten phonon energies were 37% too low, largely as they leave out the ions beyond the cell.", "light": "Missed. All 16 energies were too low, by 0.45 eV on average (17%; DD-r²SCAN's missed by 12% and HISS's by 11%) and by up to 1.3 in ZnO, though changes over 0.2 eV within a host all had the right sign. Ten widths in GaN were within 11% on average, but their order was unreliable.", "cross_sections": "Missed badly. 30 of 44 got a value. The 16 that release under three times their relaxation energy were off by a median factor of 10, and by up to 10⁵. The other 14 were off by a median factor of about 6,000, and by up to 10¹⁰ or more, nearly all too low, as were all 7 at attractive centres.", "barriers": "Missed. The cross-sections' own had a value for only 11, which missed by 0.02 eV on average, or as much as their size. Of the 16 classical barriers on the curves, 8 were under 0.1 eV, and the rest were 0.12 to 2.3 eV. So a high barrier or a small cross-section here doesn't show that the real capture is slow."}, "known_error": "A random sample, of 69 levels of 25 defects, was repeated in HSE06 in a cell about twice as large, at one k-point. In gaps over 2 eV the levels moved by 0.3% of the gap on average, the relaxation energies by 1.5% of their mean and the barriers by 5% of theirs. In narrower gaps those were 1.3%, 7% and 27%, the last mostly in a few cases. Cross-sections typically moved under twofold, but at worst by over 10⁵ (in Ge). By the later, fuller set of those repeats, about one in nine distances between the minima, and one in seven Huang–Rhys factors, moved by 10% or more. Searching 26 crossings in all coordinates changed their barriers by about 20% of their mean, and lowered 5 by over 0.1 eV. In a small cell, VASP's HSE06 repeated 172 sums of the two relaxation energies to 0.3% of their mean in the wider gaps, and to 0.5% in the narrower. In one more it ended in another electronic state, and was 55% higher. A barrier that rests on an extended curve is rough. Searching 61 defects again, with three times the random moves, found a lower state at 7 of their 183 stable charges (4%).", "definitions": "Q is the mass-weighted distance along the straight line from the higher charge's minimum (x = 0) to the lower's (x = 1). A charge's relaxation energy is its energy at the other's structure above its own minimum. Its phonon energy is from the cell's curvature along Q about that minimum, and its Huang–Rhys factor counts the phonons in its relaxation. A barrier on the curves is the least classical energy at which the two states meet, with the carrier at its band's edge. Tunnelling or a crossing off the line can make a real activation energy far lower, and a repulsive centre's field adds to it. Marcus's is (released − λ)²/4λ, for the mean relaxation energy λ, where the two are within twofold. A capture is inverted if it releases more than the final charge's relaxation energy. Light's energies are vertical ones, between the level and that band's edge. They're given where they lie in the gap and both charges keep the carrier on the defect, and don't show that it glows. A width is at half height, for a Gaussian. It takes one vibration along the line for all those in the cell, and so is narrower than they would give wherever soft and stiff ones both take part. A cross-section is for direct capture by many phonons alone, into one final structure, and is the coefficient over √(3kT/m), with the density-of-states mass. It leaves out capture through excited or hydrogen-like states, other vibrations, Auger capture and light, so a real one can be far larger. The carrier is taken to be in its band, though many oxides trap holes by themselves. A host's atom between the sites, with an empty site beside it, has sometimes just swung aside by about 1 Å, with its bonds whole. A small v is a vacancy.", "notes_with_values_in_HSE06_unless_they_name_another_method": ["Some of these results are doubtful; see the notes after them."], "band_gap_eV": {"HSE06": 1.14, "DD-r²SCAN": 1.15, "HISS": 1.42, "r²SCAN": 0.77}, "level_above_valence_band_eV": {"HSE06": 0.96, "DD-r²SCAN": 0.89, "HISS": 1.24, "r²SCAN": 0.62}, "distance_between_the_minima_u½Å": {"HSE06": 0.87, "DD-r²SCAN": 0.91, "HISS": 0.83, "r²SCAN": 0.78}, "longest_move_of_an_atom_Å": {"HSE06": 0.06, "DD-r²SCAN": 0.07, "HISS": 0.06, "r²SCAN": 0.05}, "states": [{"charge": 1, "net_spin_μB": 0, "structure_in_HSE06": "One Ga lies on a 4-fold site of Si, with 3 Si at 2.37 Å and 1 Se at 2.66 Å. One Se lies on a 4-fold site of Si, with 3 Si at 2.46 Å and 1 Ga at 2.66 Å. Those two atoms are 2.66 Å apart.", "relaxation_energy_eV": {"HSE06": 0.04, "DD-r²SCAN": 0.04, "HISS": 0.04, "r²SCAN": 0.03}, "phonon_energy_meV": {"HSE06": 21, "DD-r²SCAN": 21, "HISS": 23, "r²SCAN": 22}, "Huang_Rhys_factor": {"HSE06": 1.9, "DD-r²SCAN": 2.1, "HISS": 1.9, "r²SCAN": 1.6}}, {"charge": 0, "net_spin_μB": 1, "structure_in_HSE06": "One Ga lies on a 4-fold site of Si, with 3 Si at 2.37 Å and 1 Se at 2.63 Å. One Se lies on a 4-fold site of Si, with 3 Si at 2.49 Å and 1 Ga at 2.63 Å. Those two atoms are 2.63 Å apart.", "relaxation_energy_eV": {"HSE06": 0.04, "DD-r²SCAN": 0.04, "HISS": 0.04, "r²SCAN": 0.03}, "phonon_energy_meV": {"HSE06": 20, "DD-r²SCAN": 20, "HISS": 21, "r²SCAN": 20}, "Huang_Rhys_factor": {"HSE06": 1.8, "DD-r²SCAN": 2.0, "HISS": 1.7, "r²SCAN": 1.5}}], "electron_capture": {"reaction": "Ga_Si–Se_Si(+1) + e⁻ → Ga_Si–Se_Si(0)", "centre": "attractive", "energy_released_eV": {"HSE06": 0.18, "DD-r²SCAN": 0.25, "HISS": 0.18, "r²SCAN": 0.15}, "barrier_rests_on_an_extended_curve_in": "HSE06, DD-r²SCAN, HISS and r²SCAN", "barrier_on_the_curves_eV": {"HSE06": "0.2 to 0.3, by where the extension begins", "DD-r²SCAN": "0.3 to 0.6, by where the extension begins", "HISS": "0.2 to 0.3, by where the extension begins", "r²SCAN": 0.24}, "Marcus's_barrier_eV": {"HSE06": 0.13, "DD-r²SCAN": 0.27, "HISS": 0.12, "r²SCAN": 0.11}, "emitted_light_eV": {"HSE06": 0.14, "DD-r²SCAN": 0.21, "HISS": 0.14, "r²SCAN": 0.12}, "its_width_at_0_K_eV": {"HSE06": 0.06, "DD-r²SCAN": 0.06, "HISS": 0.06, "r²SCAN": 0.06}, "absorbed_light_that_frees_the_carrier_eV": {"HSE06": 0.22, "DD-r²SCAN": 0.3, "HISS": 0.22, "r²SCAN": 0.18}, "doubts_on_the_cross_section": "An attractive centre often captures much faster through its hydrogen-like states.", "direct_multiphonon_cross_section_at_300_K_cm²": {"r²SCAN": 4.7e-15}, "in_HSE06": {"coupling_eV_per_u½Å": 0.036, "coupling_taken_at": "Ga_Si–Se_Si(+1)", "Sommerfeld_factor_at_300_K": 7.4}}, "hole_capture": {"reaction": "Ga_Si–Se_Si(0) + h⁺ → Ga_Si–Se_Si(+1)", "centre": "neutral", "energy_released_eV": {"HSE06": 0.96, "DD-r²SCAN": 0.89, "HISS": 1.24, "r²SCAN": 0.62}, "barrier_on_the_curves_eV": {"HSE06": "over 2.5", "DD-r²SCAN": "over 2.5", "HISS": "over 2.5", "r²SCAN": 2.0}, "Marcus's_barrier_eV": {"HSE06": "over 2.5", "DD-r²SCAN": "over 2.5", "HISS": "over 2.5", "r²SCAN": "over 2.5"}, "emitted_light_eV": {"HSE06": 0.92, "DD-r²SCAN": 0.85, "HISS": 1.2, "r²SCAN": 0.59}, "its_width_at_0_K_eV": {"HSE06": 0.07, "DD-r²SCAN": 0.07, "HISS": 0.08, "r²SCAN": 0.07}, "absorbed_light_that_frees_the_carrier_eV": {"HSE06": 1.0, "DD-r²SCAN": 0.93, "HISS": 1.28, "r²SCAN": 0.65}, "doubts_on_the_cross_section": "In HSE06 the capture releases over three times its relaxation energy, where one vibration gives far too little, and other routes usually take over.", "direct_multiphonon_cross_section_at_300_K_cm²": {"HSE06": "under 1e-24", "DD-r²SCAN": "under 1e-24", "HISS": "under 1e-24", "r²SCAN": "under 1e-24"}, "in_HSE06": {"coupling_eV_per_u½Å": 0.0012, "coupling_taken_at": "Ga_Si–Se_Si(+1)", "Sommerfeld_factor_at_300_K": 1.0}}, "agreement_between_methods": {"the_level_lies": {"in the gap's upper half": "HSE06, DD-r²SCAN, HISS and r²SCAN"}, "the_electron's_capture_is": {"inverted": "HSE06, DD-r²SCAN, HISS and r²SCAN"}, "the_hole's_capture_is": {"inverted": "HSE06, DD-r²SCAN, HISS and r²SCAN"}, "range_of_λ_among_the_hybrids_as_percent_of_its_mean": 11}, "atoms_in_HSE06": {"orbital_that_takes_the_carrier": "By Löwdin's projections at x = 0.5 and one k-point, which can make like atoms differ, it has 12% on Si6 (mostly p), 12% on Si5 (mostly p), 10% on Si4 (mostly p) and 9% on Se1 (mostly s), and 22% on the half of the atoms that is furthest from the defect.", "bonds_and_near_distances_that_change_most_Å_from_+1_to_0": ["Ga1–Se1 2.661 → 2.628", "Si6–Se1 2.458 → 2.490", "Si5–Se1 2.458 → 2.487", "Si4–Se1 2.458 → 2.487", "Si7–Si6 2.362 → 2.342", "Si8–Si6 2.362 → 2.342"], "columns": "atom | place at x = 0, in Å from the defect's middle | move to x = 1, in Å | moments at x = 0 and 1, in μB", "nearest_atoms": ["Ga1 | -0.77 -0.77 0.77 | 0.04 0.04 -0.04 | 0.00 0.02", "Se1 | 0.77 0.77 -0.77 | 0.02 0.02 -0.02 | 0.00 0.06", "Si1 | -2.04 0.79 2.03 | 0.01 0.00 -0.01 | 0.00 0.01", "Si2 | 0.79 -2.03 2.03 | 0.00 0.01 -0.01 | 0.00 0.01", "Si3 | -2.04 -2.03 -0.79 | 0.01 0.01 0.00 | 0.00 0.01", "Si4 | -0.69 2.17 -2.17 | -0.04 0.01 -0.01 | 0.00 0.10", "Si5 | 2.17 -0.69 -2.17 | 0.01 -0.04 -0.01 | 0.00 0.10", "Si6 | 2.17 2.17 0.69 | 0.01 0.01 0.04 | 0.00 0.10", "Si7 | 3.46 0.69 2.01 | 0.01 0.01 0.01 | 0.00 0.02", "Si8 | 0.69 3.46 2.01 | 0.01 0.01 0.01 | 0.00 0.02"]}, "curves_in_HSE06": {"columns": "x | Q in u½Å | the cell's energy in eV above its own minimum, of Ga_Si–Se_Si(+1) | of Ga_Si–Se_Si(0). Brackets mark a point that the curve leaves out, as one charge's electrons are changing their state there or before it, and a dash one that wasn't obtained.", "points": ["-7.82 | -6.82 | 2.598 | –", "-5.75 | -5.02 | 1.402 | (1.617)", "-3.79 | -3.31 | 0.604 | (0.801)", "-1.84 | -1.61 | 0.142 | 0.282", "0.00 | 0.00 | 0.000 | 0.035", "0.25 | 0.22 | 0.002 | 0.020", "0.50 | 0.44 | 0.010 | 0.009", "0.75 | 0.65 | 0.023 | 0.002", "1.00 | 0.87 | 0.040 | 0.000", "2.97 | 2.59 | 0.355 | 0.143", "5.03 | 4.38 | 1.005 | 0.606", "7.09 | 6.18 | 1.977 | 1.403", "9.25 | 8.07 | 3.335 | 2.601"]}, "host_crystal": {"primitive_cell_Å": ["0.0000 2.7221 -2.7221", "-2.7221 -2.7221 0.0000", "0.0000 2.7221 2.7221"], "supercell_matrix": [[-3, -6, -3], [-3, 0, 3], [-3, 0, -3]], "nearest_image_Å": 16.3, "means_over_directions_in_HSE06": {"optical_permittivity": 11.22, "static_permittivity": 11.2}, "masses_of_one_band_and_valley_in_HSE06": {"electron": {"density_of_states": 0.32, "harmonic_mean": 0.26}, "hole": {"density_of_states": 0.57, "harmonic_mean": 0.22}}}, "notes_on_the_results": {"notes_with_values_in_HSE06_unless_they_name_another_method": ["In r²SCAN the carrier's orbital reaches across much of the cell, so its values may depend on the cell's size."]}, "run_times": ["HSE06 relaxation and search for lower electronic states in our DFT code, 3 runs (216 atoms): 29 to 36 s each on one H100.", "HSE06 in our DFT code: both charges' relaxations, the points of both curves, and the searches for lower electronic states (216 atoms): 273 s on one H100.", "HSE06 relaxation of the perfect supercell, and band edges in the primitive cell, in our DFT code (216 atoms): 23 s on one H200.", "HSE06 electron–phonon couplings with the band edges in our DFT code (216 atoms): 230 s on one H100.", "DD-r²SCAN in our DFT code: both charges' relaxations, the points of both curves, and the searches for lower electronic states (216 atoms): 655 s on one H100.", "DD-r²SCAN relaxation of the perfect supercell, and band edges in the primitive cell, in our DFT code (216 atoms): 22 s on one H200.", "HISS in our DFT code: both charges' relaxations, the points of both curves, and the searches for lower electronic states (216 atoms): 297 s on one H100.", "HISS relaxation of the perfect supercell, and band edges in the primitive cell, in our DFT code (216 atoms): 29 s on one H100.", "r²SCAN in our DFT code: both charges' relaxations, the points of both curves, and the searches for lower electronic states (216 atoms): 2,246 s on 32 vCPUs (AMD EPYC).", "r²SCAN relaxation of the perfect supercell, and band edges in the primitive cell, in our DFT code (216 atoms): 46 s on 32 vCPUs (AMD EPYC)."]}